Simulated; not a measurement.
{"property": "XPS core-level shifts at a defect", "host": "rutile GeO₂", "formula": "GeO2", "space_group": "P4_2/mnm", "defect": "Zr on a site of Ge", "symbol": "Zr_Ge(0)", "charge": 0, "series": ["Core-level shifts of the host's atoms around a guest on a site of Ge in rutile GeO₂"], "method": "Every value is calculated by DFT, and not measured, in the plane-wave PAW program VASP 6.6.1. The cell has 144 sites, on a lattice from r²SCAN in our DFT code, with one mean-value k-point, a cutoff of 410 eV, a finer grid for the density than usual and the PAW files Ge_d_GW, O and Zr_sv. The start is the lowest state of this charge in an earlier search of many sites, shapes and spins, in r²SCAN and HSE06. Its relaxation is in the meta-GGA r²SCAN, as a closed shell. That state's bonds, charges and core levels are used to choose at most three atoms, within 5.5 Å of the defect. On that structure, r²SCAN, the screened hybrid HSE06 and the GGA PBEsol give each one's binding energy as the difference of two total energies (ΔSCF), without and with a whole core hole. Its electron leaves the cell, the valence electrons relax, and the atoms and the other core electrons are held. The hole has no spin, and there is no spin–orbit coupling. Such an energy holds a constant of the PAW file, so only its shift is given, from a reference in the same supercell. Our own code aligns each cell with the perfect one by its far atoms' core levels, and takes out the potential of a charged defect's images, as Kumagai and Oba's point charges (Phys. Rev. B 89, 195205) in the crystal's calculated static permittivity. Bader charges are from critic2, with the smooth valence density summed in the whole density's basins, so they can differ from all-electron ones. The warm-ups start from neutral atoms' density, which in a charged cell draws a harmless warning from VASP's mixer (BRMIX).", "definitions": "A positive shift is to a higher binding energy. It's that between two peaks of one sample, with one Fermi level, in the limit of few defects. A defect that moves the Fermi level also moves all the peaks together, which isn't counted. A charged defect's own potential is counted, with no screening by free carriers or by a nearby defect of the other sign. The initial-state part is from the Kohn–Sham core level in the ground state, and the screening part is the rest, which is negative where the electrons screen the hole better than at the reference. The final state is the one that an SCF with a closed shell reached, and there are no satellites, widths or intensities. Few atoms lie beside a dilute defect, so a shift doesn't show that its peak could be seen. A small v is a vacancy.", "lab_check": "This method missed its lab check, whose mark was a mean miss of 25%. On 36 shifts of a host's atom with one or two known bonds changed, r²SCAN's mean miss was 0.63 eV, or 56% of the measured shifts' mean size (59% in HSE06 and 52% in PBEsol). Of the 34 that were measured at 0.3 eV or more, it gave 33 the right sign and 1 almost no shift, but it gave the smaller shift of Si–H in silicon the wrong sign. All are lines of O, C, Si, Ge or As, so no metal's line was checked, and none was measured at a lone defect in a bulk crystal. They are of the same bond at a surface, at an interface or in a film, where its strain, screening and charge differ. Our shift was too large in 13 of the 14 where our defect was charged (mostly O–H), and too small in 15 of the 22 where it was neutral. On 6 shifts between two forms of a guest, mostly in heavily doped or implanted samples, r²SCAN's mean miss was 2.55 eV (89%), with every sign right. Most of that miss is from two shifts in SiO₂ between forms of opposite charge, which it made about 2.5 times too large.", "known_error": "In our tests in r²SCAN, a cell about twice as large moved 35 shifts at 16 charged defects by a mean 0.02 eV (1.5% of their mean size) and at most 0.08, and 12 shifts at 6 neutral ones by a mean 0.04 eV (6%) and at most 0.15, at a deep defect in silicon. A cutoff of 600 eV with harder PAW files for the light elements moved 20 shifts by a mean 0.01 eV (0.7%). Like atoms' core levels in the perfect cells differ by up to 0.04 eV, and mostly by under 0.01, so a shift of under 0.1 eV means little. Searching 47 defects again, with three times the random moves, found a state that was over 0.1 eV lower at 5 of their 154 stable charges (3%), all in oxides.", "notes": ["Zr's own line isn't given, as this defect is the reference for Zr's other forms in this crystal."], "lines": [{"line": "O 1s", "atom": "O6", "which": "the O whose bonds the defect changes most, or one of several such, which is on or near a site of its own, 2.0 Å from the nearest part of the defect", "neighbours_in_r²SCAN": "2 Ge at 1.86 to 1.87 Å and 1 Zr at 2.04 Å", "Bader_charge_in_r²SCAN_e": -1.31, "against": "the line of O in the perfect crystal", "shift_eV": {"r²SCAN": -0.35, "HSE06": -0.34, "PBEsol": -0.34}, "agreement_between_methods": "The three methods agree on the sign. They span 0.01 eV, or 3% of their mean size.", "parts_in_r²SCAN_eV": {"initial_state": -0.38, "screening": 0.03}, "alignment_and_images_included_in_r²SCAN_eV": 0.13, "reference_sites_in_r²SCAN": [{"neighbours": "3 Ge at 1.88 to 1.91 Å", "Bader_charge_e": -1.29}]}, {"line": "Ge 2p", "atom": "Ge9", "which": "of the Ge at and around the defect, the one with the largest initial-state shift, which is on or near a site of its own, 2.9 Å from the nearest part of the defect", "neighbours_in_r²SCAN": "6 O at 1.86 to 1.92 Å", "Bader_charge_in_r²SCAN_e": 2.6, "against": "the line of Ge in the perfect crystal", "shift_eV": {"r²SCAN": -0.08, "HSE06": -0.08, "PBEsol": -0.08}, "agreement_between_methods": "The three methods agree that it's within 0.1 eV of zero. They span 0.00 eV.", "parts_in_r²SCAN_eV": {"initial_state": -0.08, "screening": 0.0}, "alignment_and_images_included_in_r²SCAN_eV": 0.13, "reference_sites_in_r²SCAN": [{"neighbours": "6 O at 1.88 to 1.91 Å", "Bader_charge_e": 2.58}]}], "structure_in_r²SCAN": {"shape": "One Zr lies on a 6-fold site of Ge, with 6 O at 2.03 to 2.04 Å.", "largest_force_eV_per_Å": 0.02, "triplet_above_the_closed_shell_at_this_structure_and_k_point_eV": 3.38, "nearest_and_most_shifted_atoms": {"columns": "atom, x, y and z (Å from the defect's middle), Bader charge (e), and initial-state shift (eV; Ge 2p and O 1s) from its own site in the perfect crystal, or for one of the defect's own atoms from its reference", "rows": ["Zr1 0.000 0.000 0.000 +2.71 –", "O2 -1.441 -1.437 0.000 -1.31 -0.17", "O3 1.437 1.441 0.000 -1.31 -0.17", "O4 0.899 -0.899 1.592 -1.31 -0.38", "O5 0.899 -0.899 -1.592 -1.31 -0.38", "O6 -0.902 0.902 -1.590 -1.31 -0.38", "O7 -0.902 0.902 1.590 -1.31 -0.38", "Ge8 -0.002 0.002 2.945 +2.60 -0.08", "Ge9 -0.002 0.002 -2.945 +2.60 -0.08", "O10 1.327 -3.027 0.000 -1.30 +0.09", "O11 3.027 -1.326 0.000 -1.30 +0.09", "O12 -1.331 3.032 0.000 -1.30 +0.08", "O13 -3.032 1.331 0.000 -1.30 +0.08", "O14 1.356 1.361 2.878 -1.29 -0.07", "O15 -1.360 -1.356 2.878 -1.29 -0.07", "O16 -1.360 -1.356 -2.878 -1.29 -0.07", "O17 3.556 -3.555 1.432 -1.29 +0.11", "O18 3.556 -3.556 -1.433 -1.29 +0.11"]}, "primitive_cell_Å": ["0.0000 0.0000 2.8701", "4.4116 0.0000 0.0000", "0.0000 4.4116 0.0000"], "supercell_matrix": [[3, 0, 2], [-3, 2, 0], [-3, 0, 2]], "nearest_image_Å": 12.3}, "run_times": ["r²SCAN relaxation in VASP, with core levels and a triplet's single point (144 atoms): 1,111 s on 16 vCPUs (Intel Xeon).", "r²SCAN relaxation of the perfect cell in VASP, with core levels (144 atoms): 446 s on 16 vCPUs (AMD EPYC).", "r²SCAN single point in VASP, and its Bader charges in critic2, 2 runs (144 atoms): 471 to 573 s each on 16 vCPUs (AMD EPYC, Intel Xeon).", "r²SCAN single points without a core hole and with each, in VASP, from a semilocal warm-up, 3 runs (144 atoms): 334 to 837 s each on 16 vCPUs (AMD EPYC, Intel Xeon).", "HSE06 single point without a core hole, in VASP, from a semilocal warm-up, 2 runs (144 atoms): 1,291 to 1,434 s each on 16 vCPUs (AMD EPYC).", "HSE06 single point with a core hole, in VASP, from a semilocal warm-up, 4 runs (144 atoms): 765 to 1,041 s each on 16 vCPUs (AMD EPYC, Intel Xeon).", "PBEsol single points without a core hole and with each, in VASP, from a semilocal warm-up, 3 runs (144 atoms): 226 to 415 s each on 16 vCPUs (AMD EPYC, Intel Xeon).", "PBEsol single point without a core hole, in VASP, from a semilocal warm-up (144 atoms): 263 s on 16 vCPUs (AMD EPYC)."]}